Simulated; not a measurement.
{"formula": "CaCePt4", "space_group": "F-43m", "property": "relaxed structure and formation energy", "method": {"name": "r²SCAN", "program": "our DFT code", "known_error": "On alloys and other crystals with few anions or none in our tests, it missed measured formation enthalpies by 0.05 eV per atom and volumes by 1.5% on average. Its competing phases and elements may have used any of our builds. Put on one zero, their energies agreed within 0.13 meV per atom in nine of ten, but about one magnetic run in fifty ended in another state."}, "notes": ["A learned potential took the relaxation's first steps, and DFT finished it. No distortion of lower symmetry was looked for, except any that an order of spins or orbitals brings, so the crystal may be unstable against one.", "The values with spin–orbit coupling rest on a further run, with no atom moved and the spins started along c. All the others leave it out. In our tests on six compounds, our DFT code and VASP differed by 0.01 eV per atom on average in the coupling's effect on the formation energy.", "The hull is built from a list of measured and predicted phases of these elements, in the same method. Most of those were relaxed by a learned potential and then loosely by DFT, which in a few left the potential's cell as it was.", "In our tests the cohesive energies of 22 transition metals missed by 0.4 eV per atom on average, and a compound carries its elements' errors in proportion.", "The states at the Fermi level are averaged over about 0.1 eV.", "The formation energy is relative to fcc Ca, fcc Ce and fcc Pt.", "Our list of phases has no other structure of this formula, so none was compared.", "r²SCAN leaves the 4f electron of trivalent Ce at the Fermi level, which can make an insulator a metal. A partly filled 4f shell has several states in r²SCAN, and a calculation can end in one that is up to 0.1 eV per atom above the lowest.", "r²SCAN can give a metal moments that are too large, or that the real one lacks, and can choose the wrong order.", "The moment on Ce is the spin alone, without the orbital moment, which opposes the spin and is usually larger."], "caution": "Some of these results are doubtful; see the notes after them.", "structure": {"cell": {"a": 7.709}, "sites": [["Ca", "4a", 0, 0, 0], ["Ce", "4c", 0.25, 0.25, 0.25], ["Pt", "16e", 0.6254, 0.6254, 0.6254]], "relaxed_in": "r²SCAN", "before_relaxation": {"source": "a calculated one from the Alexandria database", "space_group": "F-43m", "cell": {"a": 7.735}, "sites": [["Ca", "4a", 0, 0, 0], ["Ce", "4c", 0.25, 0.25, 0.25], ["Pt", "16e", 0.6253, 0.6253, 0.6253]]}}, "values": {"formation_energy_eV_per_atom": -1.091, "energy_above_hull_meV_per_atom": 0, "cohesive_energy_eV_per_atom": 5.89, "band_gap_eV": 0.0, "states_at_fermi_level_per_eV_per_atom": 1.04, "unenhanced_sommerfeld_coefficient_mJ_per_K2_per_mol_of_atoms": 2.44, "density_g_per_cm3": 13.92, "volume_Å3_per_atom": 19.09, "magnetic_order": "antiferromagnetic", "kind_of_order_is_decided_in_this_method": false, "net_moment_μB_per_formula_unit": 0.0, "formation_energy_with_spin_orbit_eV_per_atom": -1.066, "band_gap_with_spin_orbit_eV": 0.0, "states_at_fermi_level_with_spin_orbit_per_eV_per_atom": 1.14, "dimensions_of_bonding": 3, "is_polar": false, "nearest_neighbours_Å": {"Pt–Pt": 2.72, "Ca–Pt": 3.2, "Ce–Pt": 3.2}, "neighbours": {"Ca": "12 Pt at 3.20 Å and 4 Ce at 3.34 Å", "Ce": "12 Pt at 3.20 Å and 4 Ca at 3.34 Å", "Pt": "6 Pt (3 at 2.72 and 3 at 2.73 Å), 3 Ca at 3.20 Å and 3 Ce at 3.20 Å [icosahedron]"}, "lowest_mixture_of_other_formulas": [{"formula": "Ca3CePt8", "space_group": "R3m", "share_of_atoms": 0.667, "formation_energy_eV_per_atom": -1.055, "structure_is_from": "Alexandria"}, {"formula": "CePt2", "space_group": "I4/mmm", "share_of_atoms": 0.333, "formation_energy_eV_per_atom": -1.124, "structure_is_by_analogy": true}], "energy_above_that_mixture_meV_per_atom": -13}, "notes_on_the_results": {"notes": ["The relaxed crystal is itself among the listed phases, one from Alexandria.", "The magnetic order is undecided, since the states that were compared may fill their orbitals differently."]}, "run_times": {"relaxation_and_ground_state": ["The learned potential PET-MAD, first guess at the structure, which DFT may not use (6 atoms): 8 s on 4 vCPUs (AMD EPYC).", "Our DFT code, r²SCAN single point, 9 runs (spin-polarised): from 36 s (6 atoms, 7×7×7 k-mesh, light settings) to 9.7 min (12 atoms, 216 k-points, light settings) on 4 vCPUs, summing to 25 min.", "Our DFT code, r²SCAN single point (12 atoms, 392 k-points, spin-polarised): 2.2 min on 16 vCPUs (Intel Xeon).", "Our DFT code, r²SCAN relaxation (6 atoms, 7×7×7 k-mesh, spin-polarised, 4 steps): 2.6 min on 4 vCPUs (Intel Xeon).", "Our DFT code, r²SCAN relaxation (12 atoms, 392 k-points, spin-polarised, 4 steps): 7.3 min on 16 vCPUs (Intel Xeon).", "Our DFT code, r²SCAN single point, 2 runs (light settings): 7 s (6 atoms, 7×7×7 k-mesh) and 48 s (12 atoms, 216 k-points, spin-polarised) on 4 vCPUs (Intel Xeon).", "Our DFT code, r²SCAN single point, 2 runs (12 atoms, spin-polarised): 19 s (256 k-points, light settings) and 22 s (392 k-points) on 16 vCPUs (Intel Xeon).", "Our DFT code, r²SCAN relaxation (12 atoms, 245 k-points, spin-polarised, 4 steps): 21 s on 16 vCPUs (Intel Xeon).", "Our DFT code, r²SCAN single point with band energies (12 atoms, 392 k-points, bands at 100 k-points, spin-polarised): 57 s on 16 vCPUs (Intel Xeon).", "Our DFT code, r²SCAN single point with density of states (12 atoms, 108 k-points, 864-point k-mesh for the density of states, spin-polarised): 16 s on 16 vCPUs (AMD EPYC).", "Our DFT code, r²SCAN+SOC single point with density of states (12 atoms, 108 k-points, 864-point k-mesh for the density of states): 40 s on 16 vCPUs (AMD EPYC).", "Together these used 5.2 vCPU-hours."]}}